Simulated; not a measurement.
{"formula": "In3CrF6", "space_group": "Fm-3m", "property": "lattice thermal conductivity", "of": {"temperature_K": 300}, "method": {"name": "harmonic phonons by finite displacements in r²SCAN+U", "program": "Our DFT code for the forces and phonopy 4.13 for the interpolation, with our own scripts for the force constants and sums", "known_error": "In our tests of r²SCAN, 11 of 136 crystals with a measured structure had an imaginary mode, and in 7 crystals whose lowest mode was at 20i to 73i cm⁻¹, VASP's lay within 9 cm⁻¹ of it."}, "notes": ["Its magnetic state has less symmetry than its space group, as has any distortion that comes with it, which can split modes, and where it makes two kinds of one named point, the softer is listed.", "The remaining notes are on the crystal's structure and ground state.", "In our tests on five chlorides and bromides, the gap in r²SCAN with a U was up to 1.5 eV too narrow. We have tested no fluoride, whose gap may be several eV too narrow.", "r²SCAN+U can choose the wrong magnetic order, or give one to a crystal that really has none."], "caution": "Some of these results are doubtful; see the notes after them.", "structure": {"cell": {"a": 8.894}, "sites": [["In", "4a", 0, 0, 0], ["In", "8c", 0.25, 0.25, 0.25], ["Cr", "4b", 0.5, 0.5, 0.5], ["F", "24e", 0.2846, 0, 0]], "relaxed_in": "r²SCAN+U (U = 1 eV on Cr)", "starting_structure": "a calculated one from the Alexandria database"}, "values": {"conductivity_W_per_m_K": null}, "ground_state": {"method": "r²SCAN+U", "program": "our DFT code", "energy_above_hull_meV_per_atom": 94, "magnetic_order": "antiferromagnetic"}, "notes_on_the_results": {"notes": ["No conductivity was calculated, since the Boltzmann equation needs every phonon to be real.", "There are imaginary modes at 4 of the 4 wavevectors that were calculated. The lowest calculated mode is 91i cm⁻¹ at L. It has 97% of its kinetic energy on F. F moves furthest. So the crystal would distort at 0 K, unless zero-point motion prevents it. Heat can make such a structure stable, which harmonic phonons can't show.", "The remaining notes are on the crystal's structure and ground state.", "Another structure of this formula, one from Alexandria in space group R-3, lies 73 meV per atom below the crystal."]}, "run_times": {"this_property": ["Our DFT code, r²SCAN+U single point (20 atoms, 64 k-points, spin-polarised): 45 s on 4 vCPUs (Intel Xeon).", "Our DFT code, r²SCAN+U single point, 35 runs (spin-polarised): from 16 s (20 atoms, 64 k-points) to 1.8 min (40 atoms, 32 k-points) on 16 vCPUs, summing to 30 min.", "Our DFT code, PBEsol+U single point (20 atoms, 32 k-points, spin-polarised): 13 s on 4 vCPUs (Intel Xeon).", "Our DFT code, PBEsol+U relaxation, 3 runs (20 atoms, spin-polarised): from 10 s (32 k-points, 2 steps) to 19 s (32 k-points, 12 steps) on 16 vCPUs (Intel Xeon), summing to 42 s.", "Our DFT code, PBEsol+U single point with band energies, 2 runs (20 atoms, 100 k-points, spin-polarised): 17 s (bands at 40 k-points) and 21 s (bands at 28 k-points) on 16 vCPUs (Intel Xeon).", "Our DFT code, PBEsol+U DFPT permittivity and Born charges with their ground state (20 atoms, 49 k-points, further k-points of its own for the field's response, spin-polarised): 41 s on 16 vCPUs (Intel Xeon).", "phonopy, phonon spectrum and thermal properties from given force constants (10 atoms): 4 s on 4 vCPUs (Intel Xeon).", "phonopy, phonon density of states from given force constants (10 atoms): 3 s on 4 vCPUs (Intel Xeon).", "Together these used 8.5 vCPU-hours."]}}